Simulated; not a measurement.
{"formula": "LaSe2", "space_group": "P2_1/c", "property": "point defect", "of": {"defect": "La vacancy"}, "method": {"name": "HSE06 supercell at one k-point, with the atoms held where r²SCAN+rVV10 left them after a search in PBEsol, and corrected for its size", "program": "VASP 6.6.1, with our DFT code for the band gap and the permittivities, and pydefect 0.10.1 for the correction", "known_error": "This sort of defect wasn't checked systematically, but donors' levels deeper than 0.1 eV were 0.3 eV from measured ones on average, and anion vacancies' 0.5 eV."}, "notes": ["Charges from +3 to −3 were calculated, in a supercell of 48 atoms whose images lie 12.0 Å apart. There, at one mean-value k-point, away from Γ, VASP relaxed ten defect structures with PBEsol, and then, with r²SCAN+rVV10, the best at each charge that the defect held. A relaxation stops, often at its first step in the second functional, once it is predicted to gain under 4 meV more in the first or 8 meV in the second, and that gain is counted. One that runs out of steps may have up to 50 meV left. The size correction (after Kumagai and Oba) uses a static permittivity of 17 to 41 by axis.", "A shallow level's depth isn't the hybrid's own, since the model takes its mass and permittivity from the study in r²SCAN."], "caution": "Some of these results are doubtful; see the notes after them.", "values": {"host_band_gap_eV": 0.68, "stable_charges": [0, -1, -2, -3], "further_charges_may_be_stable": true, "transition_levels": [{"charges": "0/-1", "above_valence_band_eV": 0.0, "below_conduction_band_eV": 0.68, "kind": "shallow acceptor"}, {"charges": "-1/-2", "above_valence_band_eV": 0.03, "below_conduction_band_eV": 0.65, "kind": "shallow acceptor"}, {"charges": "-2/-3", "above_valence_band_eV": 0.06, "below_conduction_band_eV": 0.62, "kind": "shallow acceptor"}]}, "structure": {"cell": {"a": 8.585, "b": 4.262, "c": 8.516, "beta": 90.16}, "sites": [["La", "4e", 0.2236, 0.2211, 0.3727], ["Se", "4e", 0.1344, 0.7418, 0.1253], ["Se", "4e", 0.4978, 0.6762, 0.384]], "relaxed_in": "r²SCAN+rVV10", "starting_structure": "a calculated one from the Materials Project"}, "ground_state": {"method": "r²SCAN+rVV10", "program": "our DFT code", "energy_above_hull_meV_per_atom": 0, "magnetic_order": "none"}, "notes_on_the_results": {"notes": ["VASP then ran HSE06 on two of the defect's structures and on the perfect cell, with the atoms held. Those are the states that were stable in r²SCAN or might become so, and the hybrid hasn't tested any other charge. The valence-band top is the perfect cell's highest level, moved by r²SCAN's step from its k-point to the true top, and the gap of 0.7 eV is HSE06's by our DFT code.", "As the Fermi level rises through the gap, the defect's charge goes from 0 to −1, then −2, then −3. (0/−1) is shallow: no deeper state of its hole was found, and a hydrogen-like model with a calculated band mass of 0.32 free-electron masses binds it by under 0.01 eV. (−1/−2) is shallow: no deeper state of its hole was found, and a hydrogen-like model with a calculated band mass of 0.32 free-electron masses binds it by roughly 0.026 eV. (−2/−3) is shallow: no deeper state of its hole was found, and a hydrogen-like model with a calculated band mass of 0.32 free-electron masses binds it by roughly 0.058 eV. No positive state was found to be stable in the gap.", "Counting from the valence-band top, the study from r²SCAN+rVV10's energies, in the same gap, has (0/−1) shallow, under 0.01 eV from the valence-band top by a hydrogen-like model; (−1/−2) shallow, about 0.026 eV from the valence-band top by a hydrogen-like model; (−2/−3) shallow, about 0.058 eV from the valence-band top by a hydrogen-like model.", "At a charge of −3, its 9 nearest Se (at first 3.02 to 3.31 Å away) move by up to 0.2 Å outwards and 0.1 Å inwards.", "In HSE06 some of the charge is in a band at a charge of −2, so that state is left out.", "Much of the conduction-band bottom lies on La, whose 4f levels r²SCAN+rVV10 misplaces, so the defect's levels are less sure than usual.", "These further numbers aren't settled. A state at a charge of −2 isn't counted, since some of the charge is in a band. If it is counted, then by HSE06's own states, at −2 and −3, (−2/−3) lies 0.18 eV above the valence-band top. The energy of so spread a hole depends on the cell. At its one k-point, the perfect crystal's highest filled level lies 0.39 eV below the valence-band top, and the hole gains up to 0.10 eV by exchange with itself.", "The study in r²SCAN has these doubts, which the hybrid hasn't tested. Two or more of the vacancy's holes can bond the anions around it in many ways, and the search began from few of those. In our tests on cations' vacancies a wider one lowered some states by over 1 eV, and changed the stable charges of 25 of 38, mostly by adding a positive one low in the gap. So at the charges that hold that many holes the energy may be too high, and a stable charge or a level may be missing or wrong.", "The remaining notes are on the crystal's structure and ground state.", "In r²SCAN+rVV10, a gap as narrow as this crystal's is often half the real one, or less."]}, "run_times": {"this_property": ["Our DFT code, r²SCAN single point, 2 runs (12 atoms): 10 s (36 k-points) and 18 s (108 k-points) on 4 vCPUs (AMD EPYC).", "Our DFT code, r²SCAN single point with band energies (12 atoms, 72 k-points, bands at 147 k-points): 20 s on 16 vCPUs (AMD EPYC).", "Our DFT code, r²SCAN single point with band energies, 3 runs (12 atoms, 72 k-points): from 13 s (bands at 4 k-points) to 19 s (bands at 31 k-points) on 4 vCPUs (AMD EPYC), summing to 49 s.", "Our DFT code, HSE06 single point with band energies (12 atoms, 72 k-points, bands at 2 k-points): 6.6 min on 16 vCPUs (AMD EPYC).", "Our DFT code, r²SCAN DFPT Γ-point phonons, permittivity and Born charges with their ground state (12 atoms, 72 k-points, 270-point k-mesh for the density and further k-points of its own for the field's response): 4.4 min on 16 vCPUs (AMD EPYC).", "pydefect, finite-size charge corrections, 15 runs: 2 to 3 s each on 4 vCPUs, summing to 34 s.", "Its runs, timed or not, include those on the perfect crystal, and the semilocal search for the defect's structures."]}}